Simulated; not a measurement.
{"subject": "Diffusion of one Bi adatom on Au(111)", "series": ["Adatoms on Au(111), in which the adatom changes", "Bi adatoms on metals' close-packed faces, in which the substrate's metal changes"], "substrate": "The cell has Au₆₄ and one adatom, in 11.60 × 11.60 Å at 60°, and is 22.6 Å high. It was cut from the fcc crystal (a = 4.101 Å in r²SCAN+rVV10), with close-packed rows along x, and its lowest 32 atoms are held. The clean slab was relaxed in each semilocal method, also from one random shake, which found nothing lower by over 0.02 eV. No other reconstruction was tried, whatever the real face does.", "method": {"r²SCAN+rVV10": "Plane-wave PAW in the DFT code, with a cutoff of 450 eV (the middle of a smooth one), 3 × 3 k-points centred on Γ, Gaussian smearing of 0.15 eV extrapolated to zero, and a dipole correction. Sites and saddles were run without spin, unless a test of each found a lower magnetic state. Each site and saddle is converged to 0.03 eV/Å on DFT's own forces, and each saddle's DFT curvature along its path is negative or nearly zero, unless a doubt says otherwise. Forces had an SCF tolerance of 1e-6 eV an atom, which is looser than the default. Each energy had the default, and the program's search for lower electronic states.", "PBEsol": "Converged in the same way at its own lattice constant (-0.4%), with a cutoff of 420 eV. Its points began at r²SCAN+rVV10's, and it had no search of its own for other sites or paths.", "RPBE": "Converged in the same way at its own lattice constant (+2.4%), with a cutoff of 420 eV. Its points began at r²SCAN+rVV10's, and it had no search of its own for other sites or paths.", "search": "The learned potential PET-MAD-S v1.6.0 and then PET-OMAD-S v1.0.0, corrected to this case's 9 r²SCAN+rVV10 points, proposed the structures. From 6 unlike places it found 2 sites and traced 2 paths between sites, and 4 exchanges with one surface atom, of which DFT followed the lowest if it came within about 0.6 eV of the hops. Every energy here is DFT's, but which sites a saddle joins, and the stability of each point in other directions, rest on that corrected potential. An exchange that DFT didn't follow can still end far below the adatom's lowest site.", "left_out": "The energies have no zero-point or thermal part, and no spin–orbit coupling. The cell is neutral, and the surface has no defects but those named."}, "known_errors": ["Against 87 measured barriers on flat faces, mostly of metals, r²SCAN+rVV10's median error is 26% (0.08 eV), more often too high than too low, which misses our mark of 20%. Between cases that share an adatom or a substrate and differ by over 0.1 eV, it has the right order in 169 of 186 pairs, with a mean error of 47% of the mean difference. The measurements have errors too, and those of different laboratories sometimes differ severalfold. On the 67 that all three have, the median errors are 25% in r²SCAN+rVV10, 26% in PBEsol and 19% in RPBE.", "Against 26 measured adsorption energies of metal atoms, nearly all on metals, r²SCAN+rVV10's median error is 26% (0.53 eV; always guessing the measured median gives 15%), and it binds too strongly in 21. That misses our mark of 10%.", "A harder search from other starts, begun on another potential, was made for 24 random cases of this sort. It changed none of 31 barriers by over 0.03 eV, and 2 more had a value in only one of the searches. Rearranged structures are only met by chance, and it met one over 0.1 eV below the usual search's lowest in 1 of those cases. In one its lowest site was 1.6 eV (20%) higher.", "In 15 random cases on flat metals, two more layers with a finer k-mesh and more vacuum changed barriers by a mean of 0.01 eV (2% of their mean size) and at most 0.03 eV, and adsorption energies by a mean of 0.04 eV (1% or less of their mean size) and at most 0.14 eV. In 1 case the larger cell gave no barrier. In one more the two cells' lowest sites were unlike structures, 2.8 eV apart.", "In 11 random cases on flat metals, a wider cell changed barriers by a mean of 0.01 eV (3% of their mean size) and at most 0.07 eV, and adsorption energies by a mean of 0.04 eV (1% of their mean size) and at most 0.11 eV. In one more the two cells' lowest sites were unlike structures, 1.1 eV apart."], "meanings": "An adsorption energy is from the clean slab and the free atom, and is negative where the atom binds. A barrier for hopping is the highest saddle on the lowest route that was found from the adatom's lowest site to a copy of it, less that site's energy. A structure counts as rearranged, and not as a site, if an atom of the slab has left its place, or if the adatom lies over 2 Å below where it would touch the slab from above (by covalent radii).", "energies_eV": {"barrier for hopping, in the easiest direction": {"r²SCAN+rVV10": 0.18, "PBEsol": 0.162, "RPBE": 0.151}, "adsorption energy": {"r²SCAN+rVV10": -3.014, "PBEsol": -3.346, "RPBE": -2.414}}, "agreement_between_methods": ["The barrier for hopping spans 0.029 eV among these 3 methods, or 18% of their mean size.", "The adsorption energy spans 0.932 eV among these 3 methods, or 32% of their mean size.", "They agree on the sign of each energy that more than one of them gives."], "rates_per_second": {"about": "At 25, 100, 250 and 400 °C, for crossing one copy of that saddle from the site that its barrier counts from, by transition-state theory with no tunnelling or recrossing. Every method takes r²SCAN+rVV10's prefactors, which treat the adatom alone, on a held slab, as a quantum harmonic oscillator. The prefactors haven't been checked against measurements, and an error of 0.1 eV in a barrier changes a rate 49-fold at 25 °C and 5.6-fold at 400 °C.", "hopping, in the easiest direction": {"prefactor": "1.7e12, 1.7e12, 1.7e12, 1.7e12 (from vibrations of 2.0, 2.0 and 3.5 THz at the site, and 2.4 and 3.5 THz across the saddle)", "note": "The barrier is under 3 kT from 400 °C in PBEsol and RPBE. The motion is then no longer by separate hops, and the rate is only a scale.", "r²SCAN+rVV10": "1.6e9, 6.4e9, 3.2e10, 7.8e10", "PBEsol": "3.2e9, 1.1e10, 4.8e10, 1.1e11", "RPBE": "4.9e9, 1.6e10, 6.1e10, 1.3e11", "fastest_over_slowest": "3.1, 2.5, 1.9, 1.6"}}, "routes_in_r²SCAN+rVV10": {"barrier for hopping, in the easiest direction": "Routes of this height span the whole plane. On the corrected potential one of them has 2 moves, of 1.7 and 1.7 Å, and advances by (1.4, -2.5) Å."}, "sites_and_saddles_in_r²SCAN+rVV10": {"lowest site": {"place": "an fcc hollow (above no atom of the second layer)", "nearest_neighbours_A": "3 Au at 2.72", "height_over_the_clean_slab's_outermost_atom_A": 2.04, "most_displaced_atom_of_the_slab": "Au, by 0.19 Å", "adatom's_Bader_charge_e": 0.55, "adatom's_Hirshfeld_moment_muB": 0.0, "change_in_the_work_function_eV": -0.36, "atoms_around_the_adatom_A": "Bi 0.00 0.00 0.00; Au 1.61 -0.93 -1.99; Au -1.61 -0.92 -1.99; Au 0.00 1.86 -1.99; Au 0.00 -3.36 -2.04; Au 2.91 1.68 -2.04; Au -2.91 1.68 -2.04"}, "saddle of the hop": {"energy_over_the_lowest_site_eV": 0.18, "place": "0.3 Å from a bridge", "nearest_neighbours_A": "2 Au at 2.69, 1 Au at 2.90", "height_over_the_clean_slab's_outermost_atom_A": 2.06, "most_displaced_atom_of_the_slab": "Au, by 0.23 Å", "adatom's_Bader_charge_e": 0.55, "adatom's_Hirshfeld_moment_muB": 0.0, "change_in_the_work_function_eV": -0.38, "adatom's_rough_share_of_the_motion_along_the_path": 0.8, "atoms_around_the_adatom_A": "Bi 0.00 0.00 0.00; Au -1.68 0.27 -2.08; Au 1.68 0.27 -2.08; Au 0.00 -2.21 -1.89; Au 0.00 2.69 -1.94; Au 2.95 -2.29 -2.05; Au -2.95 -2.30 -2.05"}, "other site 1": {"energy_over_the_lowest_site_eV": 0.146, "place": "an hcp hollow (above an atom of the second layer)", "nearest_neighbours_A": "3 Au at 2.73", "height_over_the_clean_slab's_outermost_atom_A": 2.11, "most_displaced_atom_of_the_slab": "Au, by 0.17 Å", "adatom's_Bader_charge_e": 0.55, "adatom's_Hirshfeld_moment_muB": 0.0, "change_in_the_work_function_eV": -0.37, "atoms_around_the_adatom_A": "Bi 0.00 0.00 0.00; Au 0.00 -1.82 -2.03; Au -1.58 0.91 -2.03; Au 1.58 0.91 -2.04; Au 0.00 3.37 -2.08; Au 2.92 -1.69 -2.08; Au -2.92 -1.69 -2.08"}}, "clean_surface": {"work_function_eV": {"r²SCAN+rVV10": 5.18, "PBEsol": 5.23, "RPBE": 4.95}, "top_layer's_d_band_centre_from_the_Fermi_level_eV": {"r²SCAN+rVV10": {"Au": -3.71}}}, "free_atom": {"moment_muB": {"r²SCAN+rVV10": 3.0, "PBEsol": 3.0, "RPBE": 3.0}}, "run_times": ["r²SCAN+rVV10 relaxation of a bulk metal in the DFT code (1 atoms): 8 s on 8 vCPUs (AMD EPYC).", "r²SCAN+rVV10 relaxation of a clean slab (64 atoms): 400 s on 16 vCPUs (AMD EPYC).", "search for sites and paths on the learned potential PET-MAD-S v1.6.0 (65 atoms): 224 s on 8 vCPUs (AMD EPYC).", "r²SCAN+rVV10 single points that steer the search in the DFT code, 2 runs (65 atoms): 9 to 27 s each on one H100.", "search for sites and paths on the learned potential PET-OMAD-S v1.0.0, corrected to the DFT points so far, 3 runs (65 atoms): 57 to 346 s each on 8 vCPUs (AMD EPYC, Intel Xeon).", "r²SCAN+rVV10 points that settle a minimum, and its search for lower states, in the DFT code, 2 runs (65 atoms): 31 to 35 s each on one H100.", "r²SCAN+rVV10 points that settle a saddle, and its search for lower states, in the DFT code (65 atoms): 37 s on one H100.", "r²SCAN+rVV10 single point of a clean slab, with the search for lower states, in the DFT code (64 atoms): 299 s on 16 vCPUs (AMD EPYC).", "r²SCAN+rVV10 states of a free atom in the DFT code (1 atoms): 44 s on 8 vCPUs (AMD EPYC).", "r²SCAN+rVV10 single points for the adatom's vibrations in the DFT code, 2 runs (65 atoms): 30 to 34 s each on one H100.", "PBEsol relaxation of a bulk metal in the DFT code (1 atoms): 7 s on 8 vCPUs (AMD EPYC).", "PBEsol relaxation of a clean slab, 2 runs (64 atoms): 18 to 185 s each on 16 vCPUs (AMD EPYC).", "PBEsol single point of a clean slab, with the search for lower states, in the DFT code (64 atoms): 193 s on 16 vCPUs (AMD EPYC).", "PBEsol states of a free atom in the DFT code (1 atoms): 13 s on 8 vCPUs (AMD EPYC).", "PBEsol points that settle a minimum, and its search for lower states, in the DFT code, 2 runs (65 atoms): 25 to 30 s each on one H100.", "PBEsol points that settle a saddle, and its search for lower states, in the DFT code (65 atoms): 26 s on one H100.", "RPBE relaxation of a bulk metal in the DFT code (1 atoms): 7 s on 8 vCPUs (AMD EPYC).", "RPBE relaxation of a clean slab, 2 runs (64 atoms): 19 to 195 s each on 16 vCPUs (AMD EPYC).", "RPBE single point of a clean slab, with the search for lower states, in the DFT code (64 atoms): 187 s on 16 vCPUs (AMD EPYC).", "RPBE states of a free atom in the DFT code (1 atoms): 14 s on 8 vCPUs (AMD EPYC).", "RPBE points that settle a minimum, and its search for lower states, in the DFT code, 2 runs (65 atoms): 26 to 27 s each on one H100.", "RPBE points that settle a saddle, and its search for lower states, in the DFT code (65 atoms): 30 s on one H100."]}